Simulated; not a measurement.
{"material": "amorphous SiO₂/largely crystalline HfO₂ with an oxide layer of 75% Dy and 25% Sm", "family": "dipole layers between amorphous silica and largely crystalline hafnia", "design": {"dopant": "Dy", "codopant": "Sm", "share": 25}, "added_cations_1e14_per_cm2": {"Dy": 5.44, "Sm": 1.81}, "method": "Learned potentials made this structure. NEP89 quenched the two films, and PET-MAD relaxed them, and then, with every mass set to 25 u, melted the middle of the stack at 5000 K, held it at 3200 K for 4.5 ps, cooled it to 1400 K in 9 ps and then to 100 K, and relaxed it. r²SCAN in our DFT code at 500 eV (PAW, Γ point, dipole correction) then relaxed it for up to 12 steps, towards 0.12 eV/Å. Atoms tagged 0 stayed where the potentials put them, and those tagged 2 moved as one body. The undoped stacks' and crystalline oxides' values were calculated beforehand in our DFT code, with the same PAW files. A threshold shift is the vacuum step of a blank, which is the same stack with a layer of HfO₂, less this stack's. The learned potential is poor for open 4f shells, so it melted Y in place of Dy, and only the DFT relaxation tells the two apart. There Dy is trivalent, with its 4f electrons held in the core, so their levels are left out of the gap. The learned potential is poor for open 4f shells, so it melted Y in place of Sm, and only the DFT relaxation tells the two apart. There Sm is trivalent, with its 4f electrons held in the core, so their levels are left out of the gap.", "check_against_measurements": "This method missed its check: for six elements, differences between mean shifts were 0.32 V off, where 0.25 was allowed and predicting no change gives 0.44. That supports a large change's direction, and not its size. The other quantities are unchecked. Measured with Dy alone, in other stacks: about −0.25 V from a 1 nm cap, of which an unknown share reached the interface (Van Elshocht et al., Journal of Vacuum Science and Technology B 27, 209, 2009). No measured shift was compared for Sm.", "limits": "There is no silicon channel, gate metal or fixed charge, and the layer was put at the interface by hand. The potentials have no explicit long-range electrostatics. PET-MAD's energies favour large dipoles more than r²SCAN's do, so it probably exaggerates differences between layers. The slab's free faces can set its gap. The melt's height is fixed by an assumed volume for each oxide, which the added thickness mostly repeats.", "note": "This is one small glass. Its step scatters from glass to glass by 0.6 to 1.2 V, depending on the layer, so only the mean of many is a prediction. A state's shares are as our DFT code divides it among the atoms, and another division would give other shares.", "caution": "Some of these results are doubtful; see the notes after them.", "zero_of_the_shifts": "The blank only adds HfO₂ to HfO₂, which should shift nothing, yet its vacuum step lies 0.26 ± 0.05 V from that of the stack with no layer, for an unknown cause. So the zero of these shifts is unsure by about that much, and those from the blank were mostly more negative than the measured ones.", "threshold_shift_of_all_cells_V": {"mean": -0.396, "standard_error": 0.062, "cells": 128, "mean_from_the_stack_with_no_layer": -0.131}, "r2SCAN": {"vacuum_step_hafnia_less_silica_eV": -0.989, "slab_gap_eV": 4.227, "highest_filled_state_shares": {"O": 0.95, "Si": 0.0, "Hf": 0.05, "Sm": 0.0, "Dy": 0.0}, "lowest_empty_state_shares": {"O": 0.56, "Si": 0.03, "Hf": 0.34, "Sm": 0.02, "Dy": 0.05}, "threshold_shift_V": -0.938, "largest_force_left_eV_per_angstrom": 0.108, "dopants": {"Dy": {"effective_coordination_number": 5.65, "oxygen_bond_angstrom": 2.273, "share_of_its_oxygens_on_Si": 0.53, "share_of_its_oxygens_on_Hf": 0.7}, "Sm": {"effective_coordination_number": 5.25, "oxygen_bond_angstrom": 2.32, "share_of_its_oxygens_on_Si": 0.18, "share_of_its_oxygens_on_Hf": 0.91}}, "Si_O_Si_bridges": 39, "oxygens_on_one_Si": 18, "O_O_bonds": 0}, "structure_from_the_learned_potentials": {"cell_angstrom": [10.5, 10.5, 29.0], "elements": "O O O O Si O O Si Si Si O O Si O O O O Si Si O O O O O Si Si O Si O O O O O Si Si Si O Si Si Si Si O O O O O O Si O O O O O O O O O O Si Si Si O O Si O O Si O O O Si O O O O O Hf O O Hf O O O O Hf O O O O O O O Hf O Hf O Hf O O Hf O O Hf Hf Hf Hf O Hf Hf O O Hf O O Hf O O O O O O Hf Hf O Hf O O O O O Hf Hf Hf O O Hf O Hf O O Hf O O O O O O O O O Sm O O Dy Sm Dy Dy Dy O O Dy Dy O O", "tags": "10110100000110001001000101100101011111111000110110010101111011101001000121111222212212211111221112221112111221121212212121112112121222221221122211111111111111111111", "positions_angstrom": [[2.564, 8.048, 9.139], [8.428, 9.501, 7.259], [1.16, 2.466, 9.473], [2.546, 6.824, 14.732], [6.46, 1.243, 5.783], [7.49, 0.864, 10.276], [7.334, 5.438, 5.5], [0.918, 10.482, 6.297], [5.293, 10.36, 8.027], [8.407, 6.592, 5.958], [3.147, 2.494, 5.866], [8.542, 3.731, 15.422], [8.172, 9.825, 10.438], [2.041, 4.934, 5.836], [6.105, 4.55, 7.749], [6.341, 0.931, 7.375], [5.145, 0.087, 9.614], [0.314, 2.493, 8.11], [7.405, 8.448, 7.955], [1.708, 10.464, 9.995], [0.814, 1.424, 7.019], [8.409, 8.034, 5.128], [5.873, 8.886, 7.566], [4.671, 5.334, 9.906], [0.693, 5.272, 6.704], [4.962, 1.478, 10.459], [1.556, 5.776, 10.515], [3.574, 0.929, 5.911], [9.287, 2.164, 8.503], [5.44, 2.808, 9.598], [3.861, 0.274, 7.387], [0.959, 1.481, 14.498], [2.281, 0.068, 5.399], [1.349, 9.173, 9.075], [5.505, 7.551, 17.455], [9.471, 7.24, 14.039], [3.364, 9.499, 14.584], [1.403, 6.857, 9.372], [9.001, 1.554, 9.961], [6.886, 5.772, 12.953], [1.789, 2.49, 13.522], [7.872, 6.982, 7.45], [10.147, 10.115, 5.348], [5.003, 0.852, 5.113], [3.412, 1.816, 10.59], [0.264, 8.063, 9.664], [0.218, 3.897, 7.368], [4.552, 5.951, 11.39], [1.394, 1.886, 12.046], [9.927, 5.966, 5.933], [1.153, 6.205, 7.931], [7.987, 9.319, 11.944], [7.592, 0.254, 5.122], [7.925, 2.271, 18.102], [3.555, 4.084, 7.876], [9.199, 2.525, 11.193], [6.016, 6.6, 11.858], [6.816, 4.234, 12.576], [1.87, 1.482, 10.543], [6.264, 4.364, 6.118], [7.695, 9.598, 13.491], [5.522, 1.316, 11.981], [4.063, 4.78, 12.468], [4.898, 4.13, 8.79], [9.625, 10.497, 10.082], [6.743, 2.852, 5.668], [3.355, 4.049, 6.251], [0.252, 7.363, 13.157], [0.94, 9.397, 7.501], [4.732, 4.597, 5.562], [8.635, 9.6, 5.65], [7.582, 8.647, 9.546], [4.547, 9.483, 22.072], [4.424, 7.815, 16.305], [3.057, 0.664, 20.116], [5.694, 8.871, 18.45], [7.96, 5.484, 16.297], [7.316, 0.737, 23.832], [2.018, 9.482, 21.866], [0.776, 2.484, 23.454], [7.315, 7.739, 23.843], [6.343, 4.068, 16.717], [7.315, 4.232, 23.838], [4.872, 4.238, 23.88], [4.608, 0.358, 18.118], [4.872, 7.732, 23.883], [4.551, 2.486, 22.067], [8.19, 7.788, 20.076], [1.509, 7.02, 17.304], [8.246, 0.608, 13.861], [3.853, 2.27, 18.155], [6.911, 7.18, 16.76], [6.02, 2.484, 23.46], [9.794, 9.483, 22.075], [4.507, 4.244, 17.796], [3.183, 4.221, 20.275], [7.057, 2.54, 19.863], [4.874, 0.736, 23.883], [7.267, 5.992, 21.883], [6.019, 9.483, 23.464], [0.55, 9.277, 15.93], [5.591, 0.821, 16.449], [10.112, 0.168, 14.962], [0.77, 5.984, 23.456], [2.355, 2.538, 19.6], [1.994, 9.311, 19.758], [0.445, 10.024, 18.698], [3.432, 7.734, 22.352], [6.015, 5.985, 23.464], [0.556, 2.324, 18.905], [0.698, 7.7, 19.788], [8.68, 7.736, 22.365], [8.338, 4.087, 20.295], [7.265, 9.485, 21.879], [7.384, 2.343, 16.155], [4.549, 5.986, 22.064], [10.128, 4.238, 23.885], [8.514, 0.771, 20.219], [2.069, 7.737, 23.83], [8.448, 9.686, 18.134], [9.796, 5.987, 22.071], [9.633, 0.985, 18.452], [7.271, 9.566, 19.685], [5.937, 0.732, 19.586], [3.435, 4.235, 22.348], [5.794, 3.942, 19.381], [3.867, 4.437, 15.772], [2.022, 2.486, 21.866], [3.323, 7.848, 20.207], [2.069, 4.231, 23.823], [4.854, 3.958, 14.141], [3.437, 0.734, 22.349], [8.683, 4.236, 22.363], [10.129, 0.735, 23.883], [9.798, 2.488, 22.071], [0.774, 9.482, 23.456], [8.801, 5.784, 18.011], [8.686, 0.735, 22.36], [2.069, 0.732, 23.82], [9.243, 1.124, 16.378], [2.396, 8.477, 16.15], [2.019, 5.99, 21.87], [10.126, 7.732, 23.887], [7.271, 2.49, 21.877], [5.988, 5.821, 14.347], [5.07, 6.228, 18.349], [3.412, 2.361, 13.857], [3.009, 9.613, 17.83], [9.608, 6.484, 15.47], [6.147, 2.428, 14.423], [1.714, 5.202, 15.977], [1.428, 4.057, 13.841], [8.283, 6.482, 13.211], [4.532, 7.69, 13.987], [7.217, 5.785, 19.64], [1.769, 5.976, 12.597], [7.475, 2.243, 12.426], [4.763, 0.614, 14.283], [3.595, 7.154, 11.934], [2.443, 4.522, 17.927], [9.862, 7.93, 18.135], [2.198, 6.132, 19.544], [6.168, 9.33, 13.872], [8.846, 8.783, 14.351]]}, "structure_after_r2SCAN": {"cell_angstrom": [10.5, 10.5, 29.0], "elements": "O O O O Si O O Si Si Si O O Si O O O O Si Si O O O O O Si Si O Si O O O O O Si Si Si O Si Si Si Si O O O O O O Si O O O O O O O O O O Si Si Si O O Si O O Si O O O Si O O O O O Hf O O Hf O O O O Hf O O O O O O O Hf O Hf O Hf O O Hf O O Hf Hf Hf Hf O Hf Hf O O Hf O O Hf O O O O O O Hf Hf O Hf O O O O O Hf Hf Hf O O Hf O Hf O O Hf O O O O O O O O O Sm O O Dy Sm Dy Dy Dy O O Dy Dy O O", "tags": "10110100000110001001000101100101011111111000110110010101111011101001000121111222212212211111221112221112111221121212212121112112121222221221122211111111111111111111", "positions_angstrom": [[2.598, 7.976, 9.111], [8.428, 9.501, 7.259], [1.161, 2.427, 9.47], [2.545, 6.45, 14.692], [6.46, 1.243, 5.783], [7.51, 0.836, 10.262], [7.334, 5.438, 5.5], [0.918, 10.482, 6.297], [5.293, 10.36, 8.027], [8.407, 6.592, 5.958], [3.147, 2.494, 5.866], [8.428, 3.262, 15.285], [8.223, 9.817, 10.415], [2.041, 4.934, 5.836], [6.105, 4.55, 7.749], [6.341, 0.931, 7.375], [5.133, 0.079, 9.608], [0.314, 2.493, 8.11], [7.405, 8.448, 7.955], [1.804, 10.402, 9.912], [0.814, 1.424, 7.019], [8.409, 8.034, 5.128], [5.873, 8.886, 7.566], [4.663, 5.294, 9.924], [0.693, 5.272, 6.704], [4.964, 1.478, 10.441], [1.536, 5.696, 10.489], [3.574, 0.929, 5.911], [9.287, 2.164, 8.503], [5.439, 2.793, 9.566], [3.861, 0.274, 7.387], [0.914, 1.2, 14.438], [2.281, 0.068, 5.399], [1.399, 9.112, 9.039], [5.216, 6.967, 17.577], [9.356, 6.961, 13.993], [3.338, 9.146, 14.59], [1.42, 6.812, 9.384], [9.007, 1.566, 9.972], [6.851, 5.53, 12.978], [1.725, 2.206, 13.45], [7.872, 6.982, 7.45], [10.147, 10.115, 5.348], [5.003, 0.852, 5.113], [3.411, 1.834, 10.583], [0.306, 8.04, 9.674], [0.218, 3.897, 7.368], [4.472, 5.832, 11.424], [1.337, 1.614, 11.983], [9.927, 5.966, 5.933], [1.153, 6.205, 7.931], [8.047, 9.296, 11.917], [7.592, 0.254, 5.122], [7.818, 1.695, 18.028], [3.555, 4.084, 7.876], [9.163, 2.525, 11.219], [5.907, 6.438, 12.01], [6.653, 4.005, 12.572], [1.895, 1.401, 10.481], [6.264, 4.364, 6.118], [7.624, 9.395, 13.454], [5.526, 1.28, 11.948], [3.991, 4.645, 12.488], [4.898, 4.13, 8.79], [9.67, 10.516, 10.091], [6.743, 2.852, 5.668], [3.355, 4.049, 6.251], [0.223, 7.098, 13.253], [0.94, 9.397, 7.501], [4.732, 4.597, 5.562], [8.635, 9.6, 5.65], [7.617, 8.634, 9.538], [4.454, 8.919, 21.999], [4.425, 7.426, 16.268], [2.972, 0.115, 20.057], [5.508, 8.291, 18.533], [7.837, 4.971, 16.229], [7.223, 0.172, 23.759], [1.925, 8.917, 21.793], [0.683, 1.919, 23.381], [7.222, 7.175, 23.77], [6.279, 3.541, 16.713], [7.222, 3.668, 23.765], [4.779, 3.673, 23.807], [4.531, -0.167, 18.044], [4.779, 7.167, 23.81], [4.458, 1.921, 21.994], [8.189, 7.28, 20.008], [1.416, 6.6, 17.224], [8.123, 0.382, 13.967], [3.724, 1.703, 18.072], [6.671, 6.354, 17.242], [5.928, 1.92, 23.388], [9.701, 8.918, 22.002], [4.362, 3.675, 17.739], [3.11, 3.643, 20.191], [6.958, 1.999, 19.79], [4.78, 0.171, 23.81], [7.174, 5.428, 21.81], [5.926, 8.919, 23.391], [0.545, 8.934, 15.774], [5.53, 0.358, 16.372], [10.098, -0.171, 14.876], [0.677, 5.42, 23.384], [2.24, 1.975, 19.544], [1.906, 8.758, 19.701], [0.322, 9.422, 18.627], [3.339, 7.169, 22.279], [5.922, 5.42, 23.391], [0.426, 1.725, 18.922], [0.656, 7.122, 19.734], [8.586, 7.171, 22.292], [8.272, 3.504, 20.203], [7.172, 8.921, 21.806], [7.318, 1.831, 16.091], [4.456, 5.421, 21.991], [10.035, 3.673, 23.812], [8.41, 0.206, 20.149], [1.976, 7.172, 23.757], [8.301, 9.137, 18.029], [9.702, 5.423, 21.998], [9.534, 0.409, 18.398], [7.176, 9.013, 19.617], [5.849, 0.199, 19.494], [3.342, 3.67, 22.276], [5.699, 3.399, 19.284], [3.833, 4.054, 15.724], [1.929, 1.922, 21.793], [3.251, 7.334, 20.156], [1.976, 3.666, 23.75], [4.793, 3.633, 14.071], [3.344, 0.17, 22.276], [8.59, 3.671, 22.29], [10.036, 0.171, 23.81], [9.705, 1.923, 21.998], [0.681, 8.917, 23.383], [8.869, 5.19, 17.858], [8.593, 0.17, 22.288], [1.976, 0.167, 23.747], [9.269, 0.689, 16.348], [2.319, 8.056, 16.082], [1.926, 5.426, 21.797], [10.033, 7.168, 23.814], [7.178, 1.925, 21.804], [6.119, 5.545, 14.462], [4.455, 5.7, 18.319], [3.348, 2.08, 13.768], [2.916, 9.114, 17.784], [9.315, 6.205, 15.418], [6.03, 2.106, 14.411], [1.562, 4.738, 15.943], [1.344, 3.764, 13.717], [8.29, 6.205, 13.012], [4.513, 7.368, 13.996], [7.17, 5.257, 19.492], [1.715, 5.736, 12.593], [7.498, 2.07, 12.507], [4.672, 0.291, 14.243], [3.496, 7.009, 11.948], [2.273, 3.886, 17.858], [9.784, 7.38, 18.124], [2.198, 5.583, 19.454], [6.094, 9.077, 13.752], [8.745, 8.512, 14.273]]}, "notes_on_the_results": {"known_limit": "Where our DFT code holds a lanthanide's 4f shell in the core, it uses pslibrary's PAW files with an added f projector. That projector was set by agreement with VASP, so a repeat in VASP isn't wholly independent. "}, "run_times": ["melt and quench of 2 cells with the learned potential PET-MAD, 64 runs (164 atoms): 2,102 to 5,793 s each on 4 vCPUs (AMD EPYC, Intel Xeon).", "r²SCAN relaxation in our DFT code, 128 runs (164 atoms): 162 to 1,256 s each on 16 vCPUs (AMD EPYC, Intel Xeon).", "HSE06 single point in our DFT code, 4 runs (164 atoms): 432 to 1,277 s each on 16 vCPUs (AMD EPYC, Intel Xeon)."]}